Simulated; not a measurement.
{"formula": "MgHgTe2", "space_group": "I-42d", "property": "self-trapping of a carrier as a small polaron", "of": {"carrier": "electron"}, "method": {"name": "r²SCAN+rVV10 supercell at one k-point, searched from several distortions in PBEsol, with the carrier's self-interaction avoided by taking its energy from an orbital of the distorted, neutral cell and its forces from a run with a twentieth of it, and corrected for the cell's size", "program": "VASP 6.6.1, with our DFT code for the permittivities, and pydefect 0.10.1 for the correction", "known_error": "In 34 cases in oxides and halides, of which only three were free holes, it agreed with measurement on whether a carrier traps itself."}, "notes": ["A starting distortion around a single atom was calculated for Hg, and for no other element.", "The values leave out spin–orbit coupling.", "The remaining notes are on the crystal's structure and ground state.", "The gap in r²SCAN+rVV10 is typically 20 to 30% too narrow, by our tests.", "With spin–orbit coupling a gap in r²SCAN+rVV10 is usually too narrow, so it needn't be nearer the real one than the gap without."], "caution": "Some of these results are doubtful; see the notes after them.", "values": {"trapping_energy_eV": 0.0}, "structure": {"cell": {"a": 6.464, "c": 13.029}, "sites": [["Mg", "4a", 0, 0, 0], ["Hg", "4b", 0, 0, 0.5], ["Te", "8d", 0.2431, 0.25, 0.125]], "relaxed_in": "r²SCAN+rVV10", "starting_structure": "a calculated one from the Alexandria database"}, "ground_state": {"method": "r²SCAN+rVV10", "program": "our DFT code", "energy_above_hull_meV_per_atom": 15, "magnetic_order": "none"}, "notes_on_the_results": {"notes": ["The supercell has 48 atoms, and its images lie 12.1 Å apart. In that cell, at one mean-value k-point, away from Γ, VASP relaxed one starting distortion with PBEsol, and then with r²SCAN+rVV10 the lowest that stayed localised. In r²SCAN+rVV10, at that k-point, the undistorted cell's lowest empty orbital is 58% on Te and 40% on Hg, counting only what lies within spheres about the atoms, which would miss much of it if it is s-like.", "No self-trapped electron was found. Held on a single Hg (one with 4 Te neighbours), it costs 0.76 eV more than a free electron at the conduction-band bottom, and is on the verge of spreading out. So the trapping energy is given as 0. A large polaron, wider than the cell, isn't ruled out.", "Another form of this crystal is 3 meV per atom lower, so this one may be unstable to a distortion that this supercell can't hold."]}, "run_times": {"this_property": ["Our DFT code, r²SCAN single point, 2 runs (8 atoms): 9 s (32 k-points) and 13 s (147 k-points) on 4 vCPUs (AMD EPYC).", "Our DFT code, r²SCAN single point with band energies, 2 runs (8 atoms, 32 k-points): 9 s (bands at 3 k-points) and 13 s (bands at 39 k-points) on 4 vCPUs (AMD EPYC).", "Our DFT code, r²SCAN DFPT Γ-point phonons, permittivity and Born charges with their ground state (8 atoms, 75 k-points, further k-points of its own for the field's response): 32 s on 16 vCPUs (AMD EPYC).", "pydefect, finite-size charge corrections, 2 runs: 2 to 4 s each on 4 vCPUs (AMD EPYC)."]}}